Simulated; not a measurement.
{"pair": "K–Tl", "atomic_numbers": [19, 81], "series": ["Short-range repulsion between K and another atom", "Short-range repulsion between Tl and another atom"], "about": "The energy of two neutral atoms as they're pushed together, over that of the separate atoms in the same method. It sets how an ion scatters and slows in plasma etching, sputtering and implantation. Each value is that of the lowest electronic state found with the nuclei at rest. A real collision can be too fast to stay in that state, and can eject electrons, and in a solid the neighbours change the last few eV.", "method": "All-electron calculations in PySCF, spin-unrestricted, with scalar relativity (spin-free X2C), Gaussian nuclei, density fitting and no spin–orbit coupling. The basis is Dyall's uncontracted all-electron triple-zeta one, to which we added even-tempered diffuse functions, and d and f functions in its gaps. It has no counterpoise correction. Of the functionals, r²SCAN is the main one, and only ωB97M-V has a term for dispersion.", "search": "At each distance r²SCAN searched the spins and the numbers of filled σ, π, δ and φ orbitals, in the like double-zeta basis, with real orbitals and the symmetry C2v. It moved one electron at a time, tried the neighbouring distances' configurations and orbitals, and tried opposite spins on the two atoms. The other methods ranked up to twelve of its configurations within 2 eV of its lowest, in that basis. Its own lowest few and each of theirs were then run in the triple-zeta basis, where each method gives its lowest. They all start from r²SCAN's orbitals, so they can miss a state that it puts higher or lacks, as where Hartree–Fock would part the two spins further, or slide into another of the same symmetry. No solution's stability was tested, so one may be a saddle point, and too high. For each free atom, up to eight within 2 eV were run in every method. A d-block atom was also run from every high-spin filling of its s and d orbitals, and of their hybrids. Under about 100 eV, Hartree–Fock then made a like search of its own for the pair, and gives the lower of its two results. MP2 and CCSD(T) weren't run on that search's states.", "correlated_methods": "CCSD(T) is unrestricted MP2 in the triple-zeta basis, plus the difference between CCSD(T) and MP2 in the double-zeta one, without its highest empty orbitals. For the pair it's the lowest over the configurations that are lowest in r²SCAN, ωB97M-V or MP2. A run with an amplitude over 0.6 has broken down, and isn't counted, for the pair or for an atom. CCSD(T) also needs the same Hartree–Fock determinant in both bases. So under 100 eV it isn't given where a jump in the difference between their MP2 correlation energies suggests otherwise, as at about 0.2% of points. MP2 and CCSD(T) correlate the outer 22 of the 100 electrons, and are given only at distances where a gap still lies between those and the rest. In MP2 tests of four heavy pairs that freeze shallow shells, that raised the repulsion by up to 4% at 20 to 110 eV, and by up to 16% at a few eV.", "formulas": "ZBL, Kr–C and Molière aren't calculations of this pair. They're the general screened Coulomb formulas that simulators of sputtering and implantation use, with the last two on Firsov's screening length, as in SDTrimSP's manual (Mutzke et al., report IPP 2019-02).", "numerical_checks": "A sample of 89 pairs was searched again, about twice as widely. Atoms with open d shells are the hardest to search, and there is one such atom in 39 of those pairs, and two in 14. Of the sample's 1845 distances, the second search was over 0.05 eV lower at 5 (at worst by 0.08 eV, for Mg–La at 2.2 Å, or 4% of its energy of 2.11 eV), and the first at 4 (at worst by 0.12 eV, for Br–Zr at 2 Å, or 7.1% of its energy of -1.67 eV). At 24 test geometries of 12 pairs, a much finer grid, exact integrals on the same density, and dropping fewer nearly dependent functions each moved r²SCAN's repulsion by at most 0.004 eV, and at most 0.7%.", "lab_check": "This sort of pair hasn't been checked against measurements, which we have only for pairs of noble gases. Pairs of noble gases missed our check against 26 curves of 14 pairs, which were fitted to the scattering of fast beams between 1954 and 1974, and mostly come from one review (Leonas, Sov. Phys. Usp. 15, 266 (1973)). At the middles of those curves, from 0.4 to 78 eV, r²SCAN's closest approach is off by a mean 5.4% (the mark was 5%, the signed mean is +3.7% and the worst 13%), CCSD(T)'s by 5.4% and the ZBL formula's by 9.7%. In its changes between pairs, of a mean 0.61 Å, r²SCAN is off by 21% (the mark was a third), with the right sign in 219 of the 222 over 0.1 Å.", "doubts": ["All the methods lack spin–orbit coupling, which is strong in Tl. In rough tests of six pairs with W, Pt, Pb or Bi (smeared r²SCAN without spin, in the double-zeta basis), it raised the repulsion by 8 to 48% at 2 to 5 eV, and moved it by up to 5% near 35 eV, and by at most 0.6% over 200 eV. So the last few eV are probably too low, and the free atom's spin needn't be the real one's."], "free_atoms_in_r²SCAN": {"K": {"spin": 1, "highest_filled_level_eV": -2.59}, "Tl": {"spin": 1, "highest_filled_level_eV": -2.89}}, "energies_eV": [{"distance_Å": 0.3, "r²SCAN": 8847.9, "LDA": 8827.7, "PBE0": 8843.6, "ωB97M-V": 8847.8, "Hartree–Fock": 8859.0, "ZBL": 9452.7, "Kr–C": 8726.3, "Molière": 9303.6}, {"distance_Å": 0.35, "r²SCAN": 5963.5, "LDA": 5945.2, "PBE0": 5960.0, "ωB97M-V": 5963.7, "Hartree–Fock": 5975.7, "ZBL": 6335.1, "Kr–C": 5822.2, "Molière": 6498.6}, {"distance_Å": 0.4, "r²SCAN": 4129.8, "LDA": 4114.3, "PBE0": 4127.3, "ωB97M-V": 4130.3, "Hartree–Fock": 4141.3, "MP2": 4134.7, "CCSD(T)": 4135.6, "ZBL": 4394.2, "Kr–C": 4011.8, "Molière": 4680.0}, {"distance_Å": 0.45, "r²SCAN": 2932.4, "LDA": 2919.4, "PBE0": 2930.8, "ωB97M-V": 2933.3, "Hartree–Fock": 2942.3, "MP2": 2935.0, "CCSD(T)": 2936.7, "ZBL": 3133.0, "Kr–C": 2837.3, "Molière": 3444.3}, {"distance_Å": 0.5, "r²SCAN": 2139.3, "LDA": 2128.8, "PBE0": 2138.0, "ωB97M-V": 2140.4, "Hartree–Fock": 2147.2, "MP2": 2142.1, "CCSD(T)": 2143.2, "ZBL": 2284.3, "Kr–C": 2050.4, "Molière": 2575.7}, {"distance_Å": 0.6, "r²SCAN": 1218.7, "LDA": 1210.4, "PBE0": 1217.9, "ωB97M-V": 1219.9, "Hartree–Fock": 1225.9, "MP2": 1221.5, "CCSD(T)": 1222.5, "ZBL": 1279.6, "Kr–C": 1127.7, "Molière": 1489.8}, {"distance_Å": 0.7, "r²SCAN": 718.9, "LDA": 712.0, "PBE0": 718.0, "ωB97M-V": 719.5, "Hartree–Fock": 724.7, "MP2": 720.7, "CCSD(T)": 721.4, "ZBL": 755.4, "Kr–C": 654.0, "Molière": 889.0}, {"distance_Å": 0.8, "r²SCAN": 435.1, "LDA": 429.8, "PBE0": 434.5, "ωB97M-V": 435.6, "Hartree–Fock": 439.8, "MP2": 436.1, "CCSD(T)": 436.8, "ZBL": 463.7, "Kr–C": 394.2, "Molière": 542.2}, {"distance_Å": 0.9, "r²SCAN": 273.8, "LDA": 269.8, "PBE0": 273.6, "ωB97M-V": 274.4, "Hartree–Fock": 278.2, "MP2": 274.5, "CCSD(T)": 275.2, "ZBL": 293.4, "Kr–C": 244.5, "Molière": 336.0}, {"distance_Å": 1.0, "r²SCAN": 178.7, "LDA": 175.4, "PBE0": 178.6, "ωB97M-V": 179.3, "Hartree–Fock": 182.9, "MP2": 179.2, "CCSD(T)": 180.0, "ZBL": 190.5, "Kr–C": 154.9, "Molière": 210.9}, {"distance_Å": 1.1, "r²SCAN": 119.7, "LDA": 116.9, "PBE0": 119.7, "ωB97M-V": 120.4, "Hartree–Fock": 123.7, "MP2": 120.2, "CCSD(T)": 120.9, "ZBL": 126.4, "Kr–C": 99.66, "Molière": 133.7}, {"distance_Å": 1.2, "r²SCAN": 81.53, "LDA": 79.2, "PBE0": 81.63, "ωB97M-V": 82.22, "Hartree–Fock": 85.37, "MP2": 82.02, "CCSD(T)": 82.73, "ZBL": 85.5, "Kr–C": 64.93, "Molière": 85.44}, {"distance_Å": 1.3, "r²SCAN": 56.19, "LDA": 54.21, "PBE0": 56.36, "ωB97M-V": 56.86, "Hartree–Fock": 59.74, "MP2": 56.69, "CCSD(T)": 57.33, "ZBL": 58.88, "Kr–C": 42.7, "Molière": 54.99}, {"distance_Å": 1.4, "r²SCAN": 39.07, "LDA": 37.41, "PBE0": 39.3, "ωB97M-V": 39.7, "Hartree–Fock": 42.27, "MP2": 39.59, "CCSD(T)": 40.14, "ZBL": 41.21, "Kr–C": 28.3, "Molière": 35.61}, {"distance_Å": 1.5, "r²SCAN": 27.38, "LDA": 25.98, "PBE0": 27.64, "ωB97M-V": 27.95, "Hartree–Fock": 30.21, "MP2": 27.91, "CCSD(T)": 28.36, "ZBL": 29.27, "Kr–C": 18.87, "Molière": 23.18}, {"distance_Å": 1.6, "r²SCAN": 19.32, "LDA": 18.14, "PBE0": 19.59, "ωB97M-V": 19.81, "Hartree–Fock": 21.78, "MP2": 19.83, "CCSD(T)": 20.19, "ZBL": 21.07, "Kr–C": 12.65, "Molière": 15.15}, {"distance_Å": 1.8, "r²SCAN": 9.711, "LDA": 8.88, "PBE0": 9.989, "ωB97M-V": 10.1, "Hartree–Fock": 11.6, "MP2": 10.16, "CCSD(T)": 10.4, "ZBL": 11.32, "Kr–C": 5.757, "Molière": 6.548}, {"distance_Å": 2.0, "r²SCAN": 4.836, "LDA": 4.255, "PBE0": 5.106, "ωB97M-V": 5.15, "Hartree–Fock": 6.313, "MP2": 5.197, "CCSD(T)": 5.391, "ZBL": 6.321, "Kr–C": 2.655, "Molière": 2.866}, {"distance_Å": 2.2, "r²SCAN": 2.292, "LDA": 1.894, "PBE0": 2.546, "ωB97M-V": 2.546, "Hartree–Fock": 3.466, "MP2": 2.587, "CCSD(T)": 2.746, "ZBL": 3.641, "Kr–C": 1.237, "Molière": 1.267}, {"distance_Å": 2.4, "r²SCAN": 0.966, "LDA": 0.704, "PBE0": 1.203, "ωB97M-V": 1.177, "Hartree–Fock": 1.909, "MP2": 1.221, "CCSD(T)": 1.348, "ZBL": 2.148, "Kr–C": 0.581, "Molière": 0.565}, {"distance_Å": 2.6, "r²SCAN": 0.303, "LDA": 0.058, "PBE0": 0.526, "ωB97M-V": 0.488, "Hartree–Fock": 1.072, "MP2": 0.535, "CCSD(T)": 0.636, "ZBL": 1.29, "Kr–C": 0.275, "Molière": 0.253}, {"distance_Å": 2.8, "r²SCAN": -0.129, "LDA": -0.391, "PBE0": -0.013, "ωB97M-V": 0.043, "Hartree–Fock": 0.588, "MP2": 0.021, "CCSD(T)": 0.096, "ZBL": 0.785, "Kr–C": 0.131, "Molière": 0.114}, {"distance_Å": 3.0, "r²SCAN": -0.417, "LDA": -0.618, "PBE0": -0.307, "ωB97M-V": -0.249, "Hartree–Fock": 0.209, "MP2": -0.251, "CCSD(T)": -0.201, "ZBL": 0.483, "Kr–C": 0.063, "Molière": 0.052}], "closest_approach": {"about": "The turning point of a head-on collision with that energy in the centre-of-mass frame, by interpolating each method's energies.", "values": [{"energy_eV": 1, "distance_Å": {"r²SCAN": 2.393, "LDA": 2.337, "PBE0": 2.45, "ωB97M-V": 2.441, "Hartree–Fock": 2.624, "MP2": 2.454, "CCSD(T)": 2.487, "ZBL": 2.702, "Kr–C": 2.256, "Molière": 2.258}, "formulas'_errors_in_%_of_r²SCAN's_distance": {"ZBL": 12.9, "Kr–C": -5.7, "Molière": -5.6}, "of_the_methods_but_Hartree–Fock": {"spread_in_%_of_r²SCAN's_distance": 6.3, "against_ZBL": "all stop the atoms closer together"}}, {"energy_eV": 3, "distance_Å": {"r²SCAN": 2.13, "LDA": 2.089, "PBE0": 2.154, "ωB97M-V": 2.154, "Hartree–Fock": 2.248, "MP2": 2.158, "CCSD(T)": 2.174, "ZBL": 2.272, "Kr–C": 1.968, "Molière": 1.989}, "formulas'_errors_in_%_of_r²SCAN's_distance": {"ZBL": 6.7, "Kr–C": -7.6, "Molière": -6.6}, "of_the_methods_but_Hartree–Fock": {"spread_in_%_of_r²SCAN's_distance": 4.0, "against_ZBL": "all stop the atoms closer together"}}, {"energy_eV": 10, "distance_Å": {"r²SCAN": 1.791, "LDA": 1.767, "PBE0": 1.8, "ωB97M-V": 1.803, "Hartree–Fock": 1.848, "MP2": 1.805, "CCSD(T)": 1.812, "ZBL": 1.841, "Kr–C": 1.659, "Molière": 1.699}, "formulas'_errors_in_%_of_r²SCAN's_distance": {"ZBL": 2.8, "Kr–C": -7.4, "Molière": -5.2}, "of_the_methods_but_Hartree–Fock": {"spread_in_%_of_r²SCAN's_distance": 2.5, "against_ZBL": "all stop the atoms closer together"}}, {"energy_eV": 30, "distance_Å": {"r²SCAN": 1.474, "LDA": 1.46, "PBE0": 1.477, "ωB97M-V": 1.48, "Hartree–Fock": 1.502, "MP2": 1.479, "CCSD(T)": 1.484, "ZBL": 1.493, "Kr–C": 1.386, "Molière": 1.44}, "formulas'_errors_in_%_of_r²SCAN's_distance": {"ZBL": 1.3, "Kr–C": -6.0, "Molière": -2.3}, "of_the_methods_but_Hartree–Fock": {"spread_in_%_of_r²SCAN's_distance": 1.6, "against_ZBL": "all stop the atoms closer together"}}, {"energy_eV": 100, "distance_Å": {"r²SCAN": 1.146, "LDA": 1.14, "PBE0": 1.146, "ωB97M-V": 1.148, "Hartree–Fock": 1.157, "MP2": 1.148, "CCSD(T)": 1.15, "ZBL": 1.159, "Kr–C": 1.099, "Molière": 1.165}, "formulas'_errors_in_%_of_r²SCAN's_distance": {"ZBL": 1.1, "Kr–C": -4.1, "Molière": 1.6}, "of_the_methods_but_Hartree–Fock": {"spread_in_%_of_r²SCAN's_distance": 0.9, "against_ZBL": "all stop the atoms closer together"}}, {"energy_eV": 300, "distance_Å": {"r²SCAN": 0.88, "LDA": 0.876, "PBE0": 0.879, "ωB97M-V": 0.88, "Hartree–Fock": 0.883, "MP2": 0.88, "CCSD(T)": 0.881, "ZBL": 0.895, "Kr–C": 0.857, "Molière": 0.924}, "formulas'_errors_in_%_of_r²SCAN's_distance": {"ZBL": 1.8, "Kr–C": -2.6, "Molière": 5.1}, "of_the_methods_but_Hartree–Fock": {"spread_in_%_of_r²SCAN's_distance": 0.5, "against_ZBL": "all stop the atoms closer together"}}, {"energy_eV": 1000, "distance_Å": {"r²SCAN": 0.637, "LDA": 0.635, "PBE0": 0.637, "ωB97M-V": 0.637, "Hartree–Fock": 0.638, "MP2": 0.637, "CCSD(T)": 0.637, "ZBL": 0.646, "Kr–C": 0.621, "Molière": 0.677}, "formulas'_errors_in_%_of_r²SCAN's_distance": {"ZBL": 1.4, "Kr–C": -2.4, "Molière": 6.3}, "of_the_methods_but_Hartree–Fock": {"spread_in_%_of_r²SCAN's_distance": 0.3, "against_ZBL": "all stop the atoms closer together"}}, {"energy_eV": 3000, "distance_Å": {"r²SCAN": 0.4465, "LDA": 0.4459, "PBE0": 0.4465, "ωB97M-V": 0.4466, "Hartree–Fock": 0.447, "MP2": 0.4467, "CCSD(T)": 0.4468, "ZBL": 0.4567, "Kr–C": 0.4417, "Molière": 0.4735}, "formulas'_errors_in_%_of_r²SCAN's_distance": {"ZBL": 2.3, "Kr–C": -1.1, "Molière": 6.0}, "of_the_methods_but_Hartree–Fock": {"spread_in_%_of_r²SCAN's_distance": 0.2, "against_ZBL": "all stop the atoms closer together"}}]}, "momentum_transfer_cross_section": {"about": "The classical scattering integral of 1 − cos θ over the impact area, at that energy in the centre-of-mass frame, by our own quadrature. A calculated curve counts only where it's positive, so the pair's attraction is left out. The nuclear stopping is the energy that the moving atom loses to one at rest, integrated over the impact area, and so is that area times half its loss in a head-on collision. It's for the elements' mean masses, and leaves out electronic stopping.", "values": [{"energy_eV": 100, "area_Å²": {"r²SCAN": 4.84, "LDA": 4.78, "PBE0": 4.84, "ωB97M-V": 4.86, "Hartree–Fock": 4.95, "MP2": 4.85, "CCSD(T)": 4.87, "ZBL": 4.91, "Kr–C": 4.38, "Molière": 4.84}, "formulas'_errors_in_%_of_r²SCAN's_area": {"ZBL": 1.5, "Kr–C": -9.6, "Molière": 0.1}, "nuclear_stopping": {"K on Tl": {"energy_in_the_laboratory_eV": 119, "eV_Å²": {"r²SCAN": 155.0, "ZBL": 158.0}}, "Tl on K": {"energy_in_the_laboratory_eV": 623, "eV_Å²": {"r²SCAN": 812.0, "ZBL": 825.0}}}}, {"energy_eV": 300, "area_Å²": {"r²SCAN": 2.92, "LDA": 2.89, "PBE0": 2.91, "ωB97M-V": 2.92, "Hartree–Fock": 2.95, "MP2": 2.92, "CCSD(T)": 2.93, "ZBL": 3.0, "Kr–C": 2.74, "Molière": 3.14}, "formulas'_errors_in_%_of_r²SCAN's_area": {"ZBL": 2.8, "Kr–C": -6.1, "Molière": 7.8}, "nuclear_stopping": {"K on Tl": {"energy_in_the_laboratory_eV": 357, "eV_Å²": {"r²SCAN": 281.0, "ZBL": 289.0}}, "Tl on K": {"energy_in_the_laboratory_eV": 1868, "eV_Å²": {"r²SCAN": 1470.0, "ZBL": 1510.0}}}}, {"energy_eV": 1000, "area_Å²": {"r²SCAN": 1.57, "LDA": 1.56, "PBE0": 1.57, "ωB97M-V": 1.57, "Hartree–Fock": 1.58, "MP2": 1.57, "CCSD(T)": 1.57, "ZBL": 1.62, "Kr–C": 1.5, "Molière": 1.77}, "formulas'_errors_in_%_of_r²SCAN's_area": {"ZBL": 3.0, "Kr–C": -4.8, "Molière": 12.7}, "nuclear_stopping": {"K on Tl": {"energy_in_the_laboratory_eV": 1191, "eV_Å²": {"r²SCAN": 505.0, "ZBL": 520.0}}, "Tl on K": {"energy_in_the_laboratory_eV": 6227, "eV_Å²": {"r²SCAN": 2640.0, "ZBL": 2720.0}}}}, {"energy_eV": 3000, "area_Å²": {"r²SCAN": 0.814, "LDA": 0.811, "PBE0": 0.813, "ωB97M-V": 0.814, "Hartree–Fock": 0.815, "MP2": 0.814, "CCSD(T)": 0.815, "ZBL": 0.845, "Kr–C": 0.788, "Molière": 0.925}, "formulas'_errors_in_%_of_r²SCAN's_area": {"ZBL": 3.9, "Kr–C": -3.2, "Molière": 13.7}, "nuclear_stopping": {"K on Tl": {"energy_in_the_laboratory_eV": 3574, "eV_Å²": {"r²SCAN": 784.0, "ZBL": 814.0}}, "Tl on K": {"energy_in_the_laboratory_eV": 18682, "eV_Å²": {"r²SCAN": 4100.0, "ZBL": 4260.0}}}}]}, "electronic_states": {"about": "In r²SCAN. The screening is the energy as a share of the bare nuclei's repulsion. The spin is the excess of electrons with one spin over those with the other, or 2S. Where S² is well over S(S + 1), the determinant mixes several spin states, and its spin needn't be the true ground state's. Other methods' spins are given where their lowest configuration's differs. A dipole is positive if the second atom's end is. The next configuration's energy is over the lowest's, and is given only where one that was run lies within 1 eV. It has to differ in its numbers of σ, π, δ or φ electrons, or of doubly filled orbitals.", "values": [{"distance_Å": 0.3, "screening": 0.12, "electrons": "36 σ, 40 π, 20 δ, 4 φ", "spin": 0, "S²": 0.0, "highest_filled_level_eV": -4.69, "dipole_D": 3.09, "starts_tried": 6}, {"distance_Å": 0.35, "screening": 0.0942, "electrons": "36 σ, 40 π, 20 δ, 4 φ", "spin": 0, "S²": 0.0, "highest_filled_level_eV": -4.19, "dipole_D": 3.25, "starts_tried": 9}, {"distance_Å": 0.4, "screening": 0.0745, "electrons": "36 σ, 40 π, 20 δ, 4 φ", "spin": 0, "S²": 0.0, "highest_filled_level_eV": -4.03, "dipole_D": 2.34, "starts_tried": 12}, {"distance_Å": 0.45, "screening": 0.0595, "electrons": "36 σ, 40 π, 20 δ, 4 φ", "spin": 0, "S²": 0.0, "highest_filled_level_eV": -1.77, "dipole_D": -0.88, "spin_in_other_methods": {"Hartree–Fock": 4}, "next_configuration_eV": 0.39, "starts_tried": 19}, {"distance_Å": 0.5, "screening": 0.0483, "electrons": "36 σ, 42 π, 18 δ, 4 φ", "spin": 4, "S²": 6.01, "highest_filled_level_eV": -2.99, "dipole_D": -2.23, "next_configuration_eV": 0.44, "starts_tried": 20}, {"distance_Å": 0.6, "screening": 0.033, "electrons": "37 σ, 42 π, 17 δ, 4 φ", "spin": 4, "S²": 6.0, "highest_filled_level_eV": -3.61, "dipole_D": -4.02, "next_configuration_eV": 0.43, "starts_tried": 20}, {"distance_Å": 0.7, "screening": 0.0227, "electrons": "38 σ, 42 π, 16 δ, 4 φ", "spin": 2, "S²": 2.01, "highest_filled_level_eV": -3.62, "dipole_D": -2.69, "next_configuration_eV": 0.96, "starts_tried": 15}, {"distance_Å": 0.8, "screening": 0.0157, "electrons": "38 σ, 42 π, 16 δ, 4 φ", "spin": 2, "S²": 2.01, "highest_filled_level_eV": -3.55, "dipole_D": -2.12, "starts_tried": 15}, {"distance_Å": 0.9, "screening": 0.0111, "electrons": "38 σ, 42 π, 16 δ, 4 φ", "spin": 2, "S²": 2.01, "highest_filled_level_eV": -3.64, "dipole_D": -2.38, "starts_tried": 14}, {"distance_Å": 1.0, "screening": 0.00806, "electrons": "38 σ, 42 π, 16 δ, 4 φ", "spin": 2, "S²": 2.01, "highest_filled_level_eV": -3.73, "dipole_D": -3.14, "starts_tried": 14}, {"distance_Å": 1.1, "screening": 0.00594, "electrons": "38 σ, 42 π, 16 δ, 4 φ", "spin": 2, "S²": 2.01, "highest_filled_level_eV": -3.75, "dipole_D": -4.1, "starts_tried": 14}, {"distance_Å": 1.2, "screening": 0.00441, "electrons": "38 σ, 42 π, 16 δ, 4 φ", "spin": 2, "S²": 2.01, "highest_filled_level_eV": -3.68, "dipole_D": -5.01, "starts_tried": 15}, {"distance_Å": 1.3, "screening": 0.0033, "electrons": "38 σ, 42 π, 16 δ, 4 φ", "spin": 2, "S²": 2.01, "highest_filled_level_eV": -3.57, "dipole_D": -5.75, "starts_tried": 15}, {"distance_Å": 1.4, "screening": 0.00247, "electrons": "38 σ, 42 π, 16 δ, 4 φ", "spin": 2, "S²": 2.01, "highest_filled_level_eV": -3.42, "dipole_D": -6.28, "starts_tried": 15}, {"distance_Å": 1.5, "screening": 0.00185, "electrons": "38 σ, 42 π, 16 δ, 4 φ", "spin": 2, "S²": 2.01, "highest_filled_level_eV": -3.28, "dipole_D": -6.61, "starts_tried": 15}, {"distance_Å": 1.6, "screening": 0.00139, "electrons": "38 σ, 42 π, 16 δ, 4 φ", "spin": 2, "S²": 2.01, "highest_filled_level_eV": -3.15, "dipole_D": -6.79, "starts_tried": 15}, {"distance_Å": 1.8, "screening": 0.000789, "electrons": "38 σ, 42 π, 16 δ, 4 φ", "spin": 2, "S²": 2.01, "highest_filled_level_eV": -2.95, "dipole_D": -6.9, "next_configuration_eV": 0.98, "starts_tried": 15}, {"distance_Å": 2.0, "screening": 0.000436, "electrons": "38 σ, 42 π, 16 δ, 4 φ", "spin": 2, "S²": 2.01, "highest_filled_level_eV": -2.82, "dipole_D": -6.92, "next_configuration_eV": 0.89, "starts_tried": 13}, {"distance_Å": 2.2, "screening": 0.000228, "electrons": "38 σ, 42 π, 16 δ, 4 φ", "spin": 2, "S²": 2.01, "highest_filled_level_eV": -2.71, "dipole_D": -7.03, "next_configuration_eV": 0.65, "starts_tried": 13}, {"distance_Å": 2.4, "screening": 0.000105, "electrons": "38 σ, 42 π, 16 δ, 4 φ", "spin": 2, "S²": 2.01, "highest_filled_level_eV": -2.62, "dipole_D": -7.27, "next_configuration_eV": 0.37, "starts_tried": 13}, {"distance_Å": 2.6, "screening": 3.56e-05, "electrons": "38 σ, 42 π, 16 δ, 4 φ", "spin": 2, "S²": 2.01, "highest_filled_level_eV": -2.54, "dipole_D": -7.65, "next_configuration_eV": 0.1, "starts_tried": 15}, {"distance_Å": 2.8, "screening": -1.63e-05, "electrons": "39 σ, 41 π, 16 δ, 4 φ", "spin": 2, "S²": 2.01, "highest_filled_level_eV": -2.82, "dipole_D": -4.51, "next_configuration_eV": 0.14, "starts_tried": 15}, {"distance_Å": 3.0, "screening": -5.64e-05, "electrons": "39 σ, 41 π, 16 δ, 4 φ", "spin": 2, "S²": 2.01, "highest_filled_level_eV": -2.67, "dipole_D": -5.16, "next_configuration_eV": 0.34, "starts_tried": 15}]}, "convergence_with_the_basis": [{"distance_Å": 0.45, "r²SCAN_eV": {"double_zeta": 2964.5, "triple_zeta": 2932.4, "quadruple_zeta": 2929.0}, "triple_over_quadruple_in_%": 0.1}, {"distance_Å": 0.9, "r²SCAN_eV": {"double_zeta": 281.3, "triple_zeta": 273.8, "quadruple_zeta": 273.0}, "triple_over_quadruple_in_%": 0.3}, {"distance_Å": 1.5, "r²SCAN_eV": {"double_zeta": 28.16, "triple_zeta": 27.38, "quadruple_zeta": 27.25}, "triple_over_quadruple_in_%": 0.5}, {"distance_Å": 2.2, "r²SCAN_eV": {"double_zeta": 2.351, "triple_zeta": 2.292, "quadruple_zeta": 2.266}, "triple_over_quadruple_in_%": 1.1}], "against_VASP": {"about": "How close VASP's PAW files can come. These are other runs than those above: r²SCAN without spin and with Fermi smearing of 0.3 eV, for the pair and its atoms, so that both codes treat spin and occupations alike. The values are free energies. VASP had its PBE-made files, a cubic box of 11 Å and the stated cutoff. Its error is against PySCF with all electrons, and includes those of its frozen cores, its overlapping spheres, its cutoff and its box, and that of PySCF's basis. The box's reached 3.5% in tests with Cs, at 3 eV. VASP's error is given as a percentage only where the all-electron repulsion is over 3 eV. A null is a run that didn't converge or finish, as VASP's may not where its spheres overlap far.", "values": [{"distance_Å": 1.0, "all_electrons_eV": 179.3, "VASP_eV": {"K_pv and Tl at 400 eV": 20.34, "K_sv and Tl_d at 400 eV": 142.4, "K_sv_GW and Tl_sv_GW at 900 eV": 218.0}, "error_in_%": {"K_pv and Tl at 400 eV": -88.7, "K_sv and Tl_d at 400 eV": -20.6, "K_sv_GW and Tl_sv_GW at 900 eV": 21.6}}, {"distance_Å": 1.1, "all_electrons_eV": 120.3, "VASP_eV": {"K_pv and Tl at 400 eV": 13.49, "K_sv and Tl_d at 400 eV": 96.31, "K_sv_GW and Tl_sv_GW at 900 eV": 142.4}, "error_in_%": {"K_pv and Tl at 400 eV": -88.8, "K_sv and Tl_d at 400 eV": -20.0, "K_sv_GW and Tl_sv_GW at 900 eV": 18.3}}, {"distance_Å": 1.2, "all_electrons_eV": 82.16, "VASP_eV": {"K_pv and Tl at 400 eV": 9.688, "K_sv and Tl_d at 400 eV": 70.68, "K_sv_GW and Tl_sv_GW at 900 eV": 92.96}, "error_in_%": {"K_pv and Tl at 400 eV": -88.2, "K_sv and Tl_d at 400 eV": -14.0, "K_sv_GW and Tl_sv_GW at 900 eV": 13.1}}, {"distance_Å": 1.3, "all_electrons_eV": 56.79, "VASP_eV": {"K_pv and Tl at 400 eV": 7.872, "K_sv and Tl_d at 400 eV": 53.6, "K_sv_GW and Tl_sv_GW at 900 eV": 61.45}, "error_in_%": {"K_pv and Tl at 400 eV": -86.1, "K_sv and Tl_d at 400 eV": -5.6, "K_sv_GW and Tl_sv_GW at 900 eV": 8.2}}, {"distance_Å": 1.4, "all_electrons_eV": 39.64, "VASP_eV": {"K_pv and Tl at 400 eV": 7.3, "K_sv and Tl_d at 400 eV": 40.02, "K_sv_GW and Tl_sv_GW at 900 eV": 41.47}, "error_in_%": {"K_pv and Tl at 400 eV": -81.6, "K_sv and Tl_d at 400 eV": 1.0, "K_sv_GW and Tl_sv_GW at 900 eV": 4.6}}, {"distance_Å": 1.5, "all_electrons_eV": 27.91, "VASP_eV": {"K_pv and Tl at 400 eV": 7.309, "K_sv and Tl_d at 400 eV": 29.17, "K_sv_GW and Tl_sv_GW at 900 eV": 28.57}, "error_in_%": {"K_pv and Tl at 400 eV": -73.8, "K_sv and Tl_d at 400 eV": 4.5, "K_sv_GW and Tl_sv_GW at 900 eV": 2.3}}, {"distance_Å": 1.6, "all_electrons_eV": 19.81, "VASP_eV": {"K_pv and Tl at 400 eV": 7.332, "K_sv and Tl_d at 400 eV": 20.97, "K_sv_GW and Tl_sv_GW at 900 eV": 20.02}, "error_in_%": {"K_pv and Tl at 400 eV": -63.0, "K_sv and Tl_d at 400 eV": 5.9, "K_sv_GW and Tl_sv_GW at 900 eV": 1.0}}, {"distance_Å": 1.8, "all_electrons_eV": 10.16, "VASP_eV": {"K_pv and Tl at 400 eV": 6.418, "K_sv and Tl_d at 400 eV": 10.77, "K_sv_GW and Tl_sv_GW at 900 eV": 10.19}, "error_in_%": {"K_pv and Tl at 400 eV": -36.8, "K_sv and Tl_d at 400 eV": 6.0, "K_sv_GW and Tl_sv_GW at 900 eV": 0.3}}, {"distance_Å": 2.0, "all_electrons_eV": 5.248, "VASP_eV": {"K_pv and Tl at 400 eV": 4.536, "K_sv and Tl_d at 400 eV": 5.548, "K_sv_GW and Tl_sv_GW at 900 eV": 5.288}, "error_in_%": {"K_pv and Tl at 400 eV": -13.6, "K_sv and Tl_d at 400 eV": 5.7, "K_sv_GW and Tl_sv_GW at 900 eV": 0.8}}, {"distance_Å": 2.2, "all_electrons_eV": 2.655, "VASP_eV": {"K_pv and Tl at 400 eV": 2.683, "K_sv and Tl_d at 400 eV": 2.818, "K_sv_GW and Tl_sv_GW at 900 eV": 2.707}}]}, "run_times": ["a free atom's levels in PySCF, in r²SCAN and then Hartree–Fock, to choose its frozen core, 2 runs (1 atoms): 3 to 9 s each on 16 vCPUs (AMD EPYC).", "all-electron runs of a free atom in PySCF: a search of its configurations in r²SCAN, and then LDA, PBE0, ωB97M-V, Hartree–Fock, MP2 and CCSD(T), 2 runs (1 atoms): 12 to 54 s each on 16 vCPUs (AMD EPYC).", "all-electron runs of the pair at each distance in PySCF: a search of its configurations in r²SCAN, and then LDA, PBE0, ωB97M-V, Hartree–Fock, MP2 and CCSD(T) (2 atoms): 3,663 s on 32 vCPUs (AMD EPYC).", "a search of the pair's configurations, in all-electron Hartree–Fock in PySCF (2 atoms): 5,244 s on 16 vCPUs (AMD EPYC).", "all-electron r²SCAN single points without spin in PySCF, of the pair and its atoms (2 atoms): 155 s on 16 vCPUs (Intel Xeon)."]}